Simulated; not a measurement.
{"step": "H2O* → OH* + H*", "covered_by": "O*, 10 in the cell, or 10.7 a nm²", "face": "NiAl(110)", "about": "Part of a network of reactions for the thermal atomic layer deposition of NiAl on itself. The slab was cut from the crystal at rev-vdW-DF2's lattice (a = 2.881 Å), and is 6.2 Å thick, with its lowest 50% of atoms held and Al and Ni outermost. In rev-vdW-DF2 it had the lowest surface energy of 8 endings of 5 low-index faces that aren't polar, each in its smallest cell, at chemical potentials midway between those of the film's equilibria with its two neighbouring solids. In rev-vdW-DF2's tests of this slab with Cl, CO and an adatom, a finer k-mesh than the energies' moved an energy of adsorption by up to 0.02 eV (1.2%), a wider cell (where the site was the same) by 0.01 eV (1.1%), and more held layers by 0.04 eV (2.9%), where the percentages are of those energies' mean size.", "method": "Plane-wave PAW DFT in our DFT code. rev-vdW-DF2 made the structures and vibrations, from starts that learned potentials proposed, and r²SCAN+rVV10, optB88-vdW and RPBE are single points on those structures. optB88-vdW is close kin to rev-vdW-DF2, so their agreement shows little. RPBE has no dispersion, so it binds large fragments too weakly, to the slab and to each other. A star marks what is adsorbed. Energies are electronic, with no zero-point energy unless they say so. PET-MAD ran with D3 dispersion. The slab is Al32Ni32, with its lowest 32 atoms held, in a cell of 0.94 nm² by 22.5 Å, with a dipole correction. Its k-mesh is 2×2 shifted for structures and 3×3 for energies, which are extrapolated from a Gaussian smearing of 0.2 eV. Each energy had a search for lower electronic states. rev-vdW-DF2's also tested for a magnet, and the other methods have spin only where it found one. In a bond or a structure the slab's atoms are marked (s) and the layer's (l), and z is from the slab's highest atom under the layer alone. Atoms count as bonded within 1.22 times the sum of their covalent radii plus 0.1 Å, and hollows of different stacking aren't told apart. Wavenumbers are with the slab held still, so by the reduced mass the stretch of a bond to one of its atoms is too low, by up to about half where that atom is much the lighter. The layer is held still too, so the stretch of a heavy atom's bond to one of its light atoms can be several times too low. The layer's copies are spectators, and whatever the equation names is added to them. Every structure has that same count, which stay whole on the slab but are arranged anew, and its energy is taken against the layer alone, as its own search arranged it, which needn't be the lowest way. What is added can squeeze the spectators into the rest of a small cell, which can cost more than on a wide face at this coverage. Only a metal atom that is added, bare or in a complex, may bond to spectators, and not if one of its ligands is their like. Any other bond to one counts as another species, and so as another step. Whether such a layer would form, or last at a process's temperature, isn't tested here. Each reactant and product is at its lowest found, in a cell of its own with the whole layer.", "the_layer_alone_in_rev-vdW-DF2": {"copies_by_their_bonds": {"O to 2 Al and 1 Ni": 8, "O to 2 Al": 2}, "it_rebuilds_the_face": "It moves atoms of the slab by up to about 1.0 Å."}, "search": "The learned potential PET-MAD began 18 scans and 40 guesses with the bonds half made, tried tops in 64 further arrangements of the spectators, and refined the lowest. DFT tried 2 of its lowest paths, and a lower one may exist. Moves between sites, of the spectators too, are taken to be faster than the step.", "known_errors": ["Against 15 barriers of small molecules on Ru, Rh, Ir and NiAl, derived from measurements (three are those of functionals that match molecular beams, one of them RPBE), the mean absolute error was 0.41 eV (46% of the mean size) in rev-vdW-DF2, 0.50 (55%) in r²SCAN+rVV10, 0.35 (39%) in optB88-vdW and 0.16 (18%) in RPBE. On average rev-vdW-DF2 put the 7 from the gas 0.56 eV (77%) too low, the 5 splittings on the surface 0.29 eV (31%) too low and the 3 recombinations 0.28 eV (22%) too high. In rev-vdW-DF2, 29 differences between them of over 0.2 eV (0.87 on average) were 58% off, and 86% had the right sign. So rev-vdW-DF2 missed our pass mark (0.2 eV and 25%, with differences under 50% off and 85% right in sign). RPBE met it. Trends between faces are barely tested. No measured case had a halogen, a precursor or a large ligand, or was on Mo or a silicide.", "That check is of clean faces. Among spectators only two values were checked, water's binding among O on Ru and CO's barrier to burning among O on Rh (with 0.44 of a layer, against the measured 0.5), and the mean absolute error was 0.18 eV (20% of the mean size) in rev-vdW-DF2, 0.33 (37%) in r²SCAN+rVV10, 0.18 (21%) in optB88-vdW and 0.27 (30%) in RPBE. These are too few for a pass.", "A lower arrangement may exist. A fragment that is no step's reactant has seldom had such a start.", "Of 161 random states and tops on covered faces, a search twice as long from another seed found one lower by over 0.1 eV for 29 (18%), by 1.12 eV at most, and only a higher one for 25. It found one for 1 of the 2 that had none.", "In 14 random cases with no spin in the narrower cells, VASP's r²SCAN+rVV10 gave the saddles' heights over their two ends within 0.008 eV of this program's on average (1.0% of their mean size), and 0.04 eV at worst."], "outcome": "The top is a saddle that was converged on DFT's forces, with a negative curvature along its mode. DFT relaxations from its two sides gave the structures before and after it. Those could stop at 0.05 eV/Å, so either may be a shelf and no true minimum.", "top_above_the_reactants_eV": {"covered": {"rev-vdW-DF2": 1.09, "r²SCAN+rVV10": 1.04, "optB88-vdW": 1.14, "RPBE": 1.28, "range": "0.24 eV, 21% of their mean size (0.10 eV without RPBE)"}, "clean": {"rev-vdW-DF2": 0.56, "r²SCAN+rVV10": 0.6, "optB88-vdW": 0.56, "RPBE": 0.68}}, "top_above_the_free_molecule_eV": {"covered": {"rev-vdW-DF2": -0.09, "r²SCAN+rVV10": -0.31, "optB88-vdW": -0.09, "RPBE": 0.46, "range": "0.77 eV, 324% of their mean size (0.22 eV without RPBE)", "signs": "differ, but only by RPBE's"}, "clean": {"rev-vdW-DF2": 0.01, "r²SCAN+rVV10": -0.04, "optB88-vdW": 0.0, "RPBE": 0.48}}, "top_above_the_products_eV": {"covered": {"rev-vdW-DF2": 1.41, "r²SCAN+rVV10": 1.45, "optB88-vdW": 1.54, "RPBE": 1.34, "range": "0.20 eV, 14% of their mean size (0.13 eV without RPBE)"}, "clean": {"rev-vdW-DF2": 1.05, "r²SCAN+rVV10": 1.21, "optB88-vdW": 1.06, "RPBE": 0.91}}, "reaction_energy_eV": {"covered": {"rev-vdW-DF2": -0.32, "r²SCAN+rVV10": -0.41, "optB88-vdW": -0.4, "RPBE": -0.06, "range": "0.35 eV, 118% of their mean size (0.09 eV without RPBE)", "signs": "agree"}, "clean": {"rev-vdW-DF2": -0.48, "r²SCAN+rVV10": -0.61, "optB88-vdW": -0.51, "RPBE": -0.23}}, "rise_of_the_top_from_the_clean_face_eV": {"rev-vdW-DF2": -0.1, "r²SCAN+rVV10": -0.27, "optB88-vdW": -0.09, "RPBE": -0.03, "range": "0.24 eV, 196% of their mean size (0.18 eV without RPBE)", "signs": "too near zero to tell"}, "rates": {"about": "By transition-state theory, at kT/h over the highest in free energy of the top and the two sides, with no tunnelling, diffusion or count of equivalent paths. Where two fragments meet, a constant is per site, and is to be multiplied by both coverages. The adsorbate's atoms vibrate harmonically on a rigid slab, with imaginary modes and those under 50 cm⁻¹ raised to that, which understates the entropy of what is loosely bound. They leave out the layer's own vibrations and the entropy of its arrangements.", "°C": [200, 300, 400], "forward": {"rev-vdW-DF2_zero_point_change_to_the_top_eV": -0.21, "rev-vdW-DF2_prefactor_over_the_top_at_300_°C_per_s": "3.5e+12", "log10_rate_constant_per_s": {"rev-vdW-DF2": [3.1, 4.8, 6.0], "r²SCAN+rVV10": [3.6, 5.2, 6.4], "optB88-vdW": [2.5, 4.3, 5.6], "RPBE": [1.1, 3.1, 4.6], "range": [2.5, 2.1, 1.8], "range_without_RPBE": [1.1, 0.9, 0.8]}}, "backward": {"rev-vdW-DF2_zero_point_change_to_the_top_eV": -0.06, "rev-vdW-DF2_prefactor_over_the_top_at_300_°C_per_s": "1.3e+13", "log10_rate_constant_per_s": {"rev-vdW-DF2": [-1.3, 1.3, 3.1], "r²SCAN+rVV10": [-1.7, 1.0, 2.8], "optB88-vdW": [-2.6, 0.2, 2.1], "RPBE": [-0.6, 1.9, 3.6], "range": [2.0, 1.7, 1.5], "range_without_RPBE": [1.3, 1.1, 1.0]}}, "from_the_gas": {"about": "Of an ideal gas that is trapped at every collision, and then either leaves or takes this step, on 15 sites a nm². It assumes a free way to where the path begins, which may be a ready hole in the layer, so the real chance may be orders of magnitude lower.", "collisions_per_site_and_s_at_10_Pa": [19000.0, 17000.0, 16000.0], "log10_chance_per_collision_if_the_way_in_is_free": {"rev-vdW-DF2": [-1.1, -1.4, -1.5], "r²SCAN+rVV10": [0.0, -0.1, -0.2], "optB88-vdW": [-1.1, -1.3, -1.5], "RPBE": [-6.9, -6.1, -5.6], "range": [6.9, 6.0, 5.4], "range_without_RPBE": [1.1, 1.3, 1.3]}}}, "in_rev-vdW-DF2": {"apart": {"H2O*": "O to 1 Al", "H*": "H to 2 Ni", "OH*": "O to 2 Al"}, "along_the_path": {"before": {"eV_against_the_top_on_the_structures_mesh": -0.62, "parting_O1–H2_Å": 0.98, "bonded": "O to 1 Al"}, "top": {"eV_against_the_top_on_the_structures_mesh": 0.0, "parting_O1–H2_Å": 1.31, "bonded": "O to 1 Al; H to 1 Al"}, "after": {"eV_against_the_top_on_the_structures_mesh": -1.04, "parting_O1–H2_Å": 2.72, "bonded": "O to 1 Al; H to 1 Al and 2 Ni"}}, "at_the_top": {"bonds_to_the_slab_Å": {"O1–Al(s)": [1.84], "H2–Al(s)": [1.96]}, "own_bonds_Å": {"O1–H3": 0.98}, "bader_charge_e": -0.51, "bader_charges_e": {"O1": -1.23, "H2": 0.14, "H3": 0.57}, "work_function_eV": {"the_layer_alone": 5.43, "with_it": 5.11}, "wavenumbers_cm-1": "1135i 120 217 352 497 599 869 1273 3643", "to_the_nearest_spectators_Å": ["H2–O(l) 2.87", "H2–O(l) 2.87", "O1–O(l) 2.91"], "structure_Å": "O1 0.00 0.00 1.61; H2 -0.52 0.44 0.49; H3 -0.69 -0.51 2.07; Al(s) 1.02 -0.77 0.28; O(l) 1.21 2.63 -0.19; O(l) -1.72 3.02 0.12; O(l) 2.55 0.03 0.21"}}, "doubts": ["The barrier to getting through the layer from the gas has no estimate here, and may be what limits this step."], "notes_on_the_results": {"doubts": ["H2O*, with the layer, moves an atom of the slab by about 1.63 Å, so it doesn't simply lie on the face as that was cut.", "H*, with the layer, moves an atom of the slab by about 1.2 Å, so it doesn't simply lie on the face as that was cut.", "OH*, with the layer, moves an atom of the slab by about 1.36 Å, so it doesn't simply lie on the face as that was cut.", "In rev-vdW-DF2 1 of 5 starts of OH* didn't stay as they were. The lowest of those moved an atom of the surface by 1.9 Å, 0.15 eV above the given state.", "The top, with the layer, moves an atom of the slab by about 1.29 Å, so it doesn't simply lie on the face as that was cut."]}, "run_times": ["a search for a fragment's layers with the learned potential PET-MAD (80 atoms): 1,300 s on 16 vCPUs (AMD EPYC).", "anneals by molecular dynamics, and relaxations with a learned potential, and not DFT (74 atoms): 142 s on one shared H100.", "relaxations with a learned potential, and not DFT (74 atoms): 2 s on one shared H100.", "rev-vdW-DF2 relaxation of a slab in our DFT code, 5 runs (74 atoms): 39 to 55 s each on 16 vCPUs (AMD EPYC).", "rev-vdW-DF2 single point on a slab in our DFT code, with a search for lower electronic states, 3 runs (74 to 77 atoms): 23 to 169 s each on 16 vCPUs (AMD EPYC, Intel Xeon).", "a search for a fragment's poses with the learned potential PET-MAD (67 atoms): 101 s on 16 vCPUs (AMD EPYC).", "a search for a step's saddles with the learned potential PET-MAD, 2 runs (67 to 77 atoms): 722 to 2,304 s each on 16 vCPUs (AMD EPYC, Intel Xeon).", "a search for a fragment's poses among spectators with the learned potential PET-MAD (77 atoms): 265 s on 16 vCPUs (Intel Xeon).", "rev-vdW-DF2 search for a saddle and its ends in our DFT code, with the learned potential PET-MAD choosing the steps (77 atoms): 541 s on 16 vCPUs (AMD EPYC).", "r²SCAN+rVV10 single point on a slab in our DFT code, with a search for lower electronic states, 2 runs (74 to 77 atoms): 91 to 140 s each on 16 vCPUs (AMD EPYC, Intel Xeon).", "optB88-vdW single point on a slab in our DFT code, with a search for lower electronic states, 2 runs (74 to 77 atoms): 22 to 48 s each on 16 vCPUs (AMD EPYC, Intel Xeon).", "RPBE single point on a slab in our DFT code, with a search for lower electronic states, 2 runs (74 to 77 atoms): 21 to 27 s each on 16 vCPUs (AMD EPYC).", "rev-vdW-DF2 force constants of an adsorbate by finite differences in our DFT code (77 atoms): 167 s on 16 vCPUs (AMD EPYC)."]}